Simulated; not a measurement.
{"formula": "BiIrSe", "space_group": "P2_13", "property": "point defect", "of": {"defect": "N on Se's site"}, "method": {"name": "HSE06 supercell at one k-point, with the atoms held where r²SCAN left them after a search in PBEsol, and corrected for its size", "program": "VASP 6.6.1, with our DFT code for the band gap and the permittivities, and pydefect 0.10.1 for the correction", "known_error": "Only two deep acceptors' levels were checked, which were 0.06 and 0.13 eV deeper than measured."}, "notes": ["Only the nearest neighbours are listed, so longer bonds may be left out.", "The remaining notes are on the crystal's structure and ground state.", "Without spin–orbit coupling, the gap in r²SCAN of a compound of Pb, Bi or Po can be far wider than the real one, as it is in PbTe and Bi₂Te₃.", "With spin–orbit coupling a gap in r²SCAN is usually too narrow, so it needn't be nearer the real one than the gap without."], "caution": "Some of these results are doubtful; see the notes after them.", "structure": {"cell": {"a": 6.345}, "sites": [["Bi", "4a", 0.3703, 0.3703, 0.3703], ["Ir", "4a", 0.0132, 0.0132, 0.0132], ["Se", "4a", 0.6208, 0.6208, 0.6208]], "relaxed_in": "r²SCAN", "starting_structure": "a calculated one from the Materials Project"}, "values": {"host_band_gap_eV": 1.18}, "ground_state": {"method": "r²SCAN", "program": "our DFT code", "energy_above_hull_meV_per_atom": 0, "magnetic_order": "none"}, "notes_on_the_results": {"notes": ["Charges from +3 to −1 were calculated, in a supercell of 48 atoms whose images lie 11.0 Å apart. There, at one mean-value k-point, away from Γ, VASP relaxed 14 defect structures with PBEsol, and then, with r²SCAN, the best at each charge that the defect held. A relaxation stops, often at its first step in the second functional, once it is predicted to gain under 4 meV more in the first or 8 meV in the second, and that gain is counted. One that runs out of steps may have up to 50 meV left. The size correction (after Kumagai and Oba) uses a static permittivity of 27.", "VASP then ran HSE06 on five of the defect's structures and on the perfect cell, with the atoms held. Those are the states that were stable in r²SCAN or might become so, and the hybrid hasn't tested any other charge. The valence-band top is the perfect cell's highest level, moved by r²SCAN's step from its k-point to the true top, and the gap of 1.2 eV is HSE06's by our DFT code. These values leave out spin–orbit coupling, which narrows the ground state's gap by 0.16 eV.", "As the Fermi level rises through the gap, the defect's charge goes from +3 to +1, then 0, then −1. (+3/+1) lies 0.16 eV above the valence-band top and 1.02 eV below the conduction-band bottom. It takes more than one electron at once (negative U), and there the charge +2 lies 0.12 eV higher. (+1/0) lies 0.42 eV above the valence-band top and 0.75 eV below the conduction-band bottom. (0/−1) lies 0.68 eV above the valence-band top and 0.50 eV below the conduction-band bottom.", "Counting from the valence-band top, the study from r²SCAN's energies, in the same gap, has (+3/+1) at 0.21 eV; (+1/0) at 0.56 eV; (0/−1) at 0.66 eV.", "At a charge of −1, it has 1 Bi at 2.32 Å and 3 Ir at 2.41 to 2.49 Å, where Se had 3 Ir at 2.57 Å and 1 Bi at 2.75 Å. At a charge of 0, with one unpaired electron and 53% of the atoms' spin on one N, it has 2 Ir at 2.11 to 2.14 Å and 1 Bi at 2.39 Å, where Se had 3 Ir at 2.57 Å and 1 Bi at 2.75 Å (of which 1 Ir is now 3.33 Å away), and lies 0.6 Å off the site. At a charge of +1, it has 2 Ir at 1.97 to 2.04 Å and 1 Bi at 2.49 Å, where Se had 3 Ir at 2.57 Å and 1 Bi at 2.75 Å (of which 1 Ir is now 3.46 Å away), and lies 0.8 Å off the site. At a charge of +3, it has 2 Ir at 1.84 to 1.89 Å, where Se had 3 Ir at 2.57 Å and 1 Bi at 2.75 Å (of which 1 Bi is now 3.25 Å away and 1 Ir is now 3.54 Å away), and lies 0.9 Å off the site.", "That near the valence-band top, and at so high a charge, (+3/+1) may not lie in the gap at all, given the error of the correction for the cell's size."]}, "run_times": {"this_property": ["Our DFT code, HSE06 single point with band energies (12 atoms, 54 k-points, bands at 4 k-points): 85 s on 16 vCPUs (AMD EPYC).", "Our DFT code, HSE06 single point (12 atoms, 54 k-points): 32 s on 16 vCPUs (AMD EPYC).", "Our DFT code, r²SCAN single point with band energies (12 atoms, 5×5×5 k-mesh, bands at 4 k-points): 17 s on 4 vCPUs (AMD EPYC).", "Our DFT code, r²SCAN DFPT Γ-point phonons, permittivity and Born charges with their ground state (12 atoms, 5×5×5 k-mesh, further k-points of its own for the field's response): 78 s on 16 vCPUs (AMD EPYC).", "pydefect, finite-size charge corrections, 19 runs: 2 to 4 s each on 4 vCPUs, summing to 46 s.", "Its runs, timed or not, include those on the perfect crystal, and the semilocal search for the defect's structures."]}}